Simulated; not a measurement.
{"formula": "Zr2Cr2Si2C", "space_group": "C2/m", "property": "magnetic moments under pressure", "method": {"name": "r²SCAN, from cells of slightly less and more volume with the shape and atoms relaxed, at 0 K", "program": "dft", "known_error": "In our tests of r²SCAN on three strongly magnetic metals, the net moment's fall with pressure was within 12% of the measured one in two of them, but three times too small in YFe₂, and in 29 crystals whose d ln m/d ln V was 1 or more, another meta-GGA found no magnetic order in half, and typically differed by a factor of two in the rest."}, "notes": ["The remaining notes are on the crystal's structure and ground state.", "r²SCAN puts the magnetic metals Cr, Fe and Co too low in energy beside many of their compounds, so one that has been made can seem unstable, most of all where that element is among its competing phases.", "r²SCAN can give a metal moments that are too large, or that the real one lacks, and can choose the wrong order."], "structure": {"cell": {"a": 10.231, "b": 3.652, "c": 6.574, "beta": 124.7}, "sites": [["Zr", "4i", 0.4308, 0, 0.7061], ["Cr", "4i", 0.2086, 0, 0.0858], ["Si", "4i", 0.1393, 0, 0.6652], ["C", "2a", 0, 0, 0]], "relaxed_in": "r²SCAN", "starting_structure": "a calculated one from the Alexandria database"}, "values": {"log_moment_slope_with_log_volume": 4.46, "hydrostatic_bulk_modulus_GPa": 155}, "ground_state": {"method": "r²SCAN", "program": "dft", "energy_above_hull_meV_per_atom": 68, "magnetic_order": "antiferromagnetic"}, "notes_on_the_results": {"notes": ["With 2% less and more volume (steps of 0.02 in ln V), and the shape and atoms relaxed, in the same magnetic order, the pressure changes by +3.25 and −2.95 GPa, which is a bulk modulus of 155 GPa. Each 1% of volume changes a by 0.36%, b by 0.34% and c by 0.37%, and the angles too.", "The integral of the spin density's size, which is 0.56 μB per atom, changes by −9.03% when squeezed and by +8.79% when stretched, so d ln m/d ln V is 4.46."]}, "run_times": {"this_property": ["r²SCAN relaxation in a fixed cell, 7 runs (14 atoms, 540 k-points, spin-polarised): from 29 s (2 steps) to 2.6 min (4 steps) on 16 vCPUs, summing to 12 min."]}}